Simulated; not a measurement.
{"formula": "LiAlI4", "space_group": "I-4", "property": "refractive index and optical absorption", "method": {"name": "r²SCAN+rVV10 by independent particles, moved to HSE06's gap, without excitons, local fields, phonons or spin–orbit coupling", "program": "dft", "known_error": "In our tests on 54 crystals with direct gaps over 1.2 eV, it missed the refractive index measured below the gap by 3% on average, while Abbe numbers were about a quarter too high, and absorption near the edge was often only half the measured."}, "notes": ["If p, d or f levels of I form a band edge, spin–orbit coupling mixes them, which can brighten a weak or forbidden transition, though not one that parity forbids.", "The onsets rest on HSE06's gap, which is too narrow in such halides, and leave out excitons, which lower a real edge and so take back part of that error. In our tests on five, that gap lay from 1.5 eV under the measured edge of absorption to 0.3 above it.", "Coordinates of k are in the reciprocal axes of the conventional cell.", "The remaining notes are on the crystal's structure and ground state.", "The gap of a halide in r²SCAN+rVV10 is typically 25 to 35% too narrow, by our tests.", "With spin–orbit coupling a gap in r²SCAN+rVV10 is usually too narrow, so it needn't be nearer the real one than the gap without."], "caution": "Some of these results are doubtful; see the notes after them.", "values": {"refractive_index_at_long_wavelengths": 1.93, "electronic_permittivity": 3.71, "refractive_index_at_589_nm": 1.98, "birefringence_at_long_wavelengths": 0.001, "birefringence_at_589_nm": 0.0, "abbe_number": 24, "onset_of_direct_absorption_at_1_per_μm_eV": 4.75, "onset_above_band_gap_eV": 0.19, "onset_of_direct_absorption_at_10_per_μm_eV": 4.93, "direct_absorption_at_589_nm_per_μm": 0, "efficiency_of_an_ideal_solar_cell_0.5_μm_thick_by_direct_absorption_percent": 0.0}, "structure": {"cell": {"a": 6.295, "c": 11.6}, "sites": [["Li", "2a", 0, 0, 0], ["Al", "2c", 0, 0.5, 0.25], ["I", "8g", 0.226, 0.2514, 0.3734]], "relaxed_in": "r²SCAN+rVV10", "starting_structure": "a calculated one, made by putting other elements into a structure from the Materials Project or the Crystallography Open Database and relaxing it with the learned potential PET-OMat"}, "ground_state": {"method": "r²SCAN+rVV10", "program": "dft", "energy_above_hull_meV_per_atom": 6, "magnetic_order": "none"}, "notes_on_the_results": {"notes": ["Every transition is moved up by 0.53 eV, which makes the least direct gap 4.68 eV, as in HSE06. The band gap in HSE06 is 4.56 eV, and without phonons nothing is absorbed between the two.", "The transition across r²SCAN+rVV10's least direct gap, at the zone-boundary point k = (0.5, 0.5, 0), is weak: its Kane energy 2|p|²/m is 0.20 eV, as a mean over polarisations (0.29 across c and 0.00 along c). The first transition at that point whose mean Kane energy is 1 eV or more lies 0.46 eV higher.", "The polarisations' onsets lie close together: their spread, from where one reaches 1 per μm to where all do, is 0.05 eV.", "Up to 12 eV, the mean ε₂, smoothed by 0.1 eV, has peaks of 1.7 at 5.1 eV, 7.3 at 7.7 eV and 6.9 at 8.5 eV.", "Spin–orbit coupling, which is left out, narrows the least direct gap by 0.34 eV, and may move the onsets by as much.", "The remaining notes are on the crystal's structure and ground state.", "The crystal lies 6 meV per atom above another structure of this formula, one built by analogy with a form of LiGaI₄, in space group P2_1/c."]}, "run_times": {"this_property": ["HSE06 single point with band energies (6 atoms, 3×3×3 k-mesh, bands at 7 k-points): 8 s on 16 vCPUs (AMD EPYC).", "r²SCAN+rVV10 single point with independent-particle optics (6 atoms, 75 k-points, 77 bands, k·p interpolation between the k-points): 30 s on 4 vCPUs (AMD EPYC).", "r²SCAN+rVV10 single point with independent-particle optics (6 atoms, 75 k-points, 1 k-point for the optics, 19 empty bands): 25 s on 4 vCPUs (AMD EPYC).", "Together these used 5.8 vCPU-minutes."]}}